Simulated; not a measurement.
{"formula": "Ti3Mn", "space_group": "P4/mmm", "property": "Bader charges", "method": {"name": "r²SCAN, with Bader's analysis of the density", "program": "our DFT code", "known_error": "In our tests on over 100 crystals, our DFT code's and VASP's mean charges of an element differed by 0.01 e in the median, and by about 0.3 e at most, in perchlorates, where our DFT code's match a calculation with all the electrons."}, "notes": ["Sites are numbered by element in the order of the structure's list, and are given only where an element's atoms differ by 0.05 e or more.", "A Bader charge is not an oxidation state: in a salt it's usually smaller, and in an alloy it also counts how the atoms share the space.", "Our own script averages the atoms' charges, and gives any maximum of the density on a bond between two like atoms of a non-metal or metalloid to those atoms.", "Electrons between the atoms, as in an electride, count as an atom's unless the density has a maximum there.", "The remaining notes are on the crystal's structure and ground state.", "r²SCAN can give a metal moments that are too large, or that the real one lacks, and can choose the wrong order."], "structure": {"cell": {"a": 3.004, "c": 6.772}, "sites": [["Ti", "1a", 0, 0, 0], ["Ti", "2h", 0.5, 0.5, 0.2907], ["Mn", "1b", 0, 0, 0.5]], "relaxed_in": "r²SCAN", "starting_structure": "a calculated one from the Alexandria database"}, "values": {"mean_charges_e": {"Ti": 0.52, "Mn": -1.55}, "charges_of_unlike_sites_e": {"Ti1": 0.01, "Ti2": 0.77}, "mean_basin_volumes_Å3": {"Ti": 14.3, "Mn": 18.3}}, "ground_state": {"method": "r²SCAN", "program": "our DFT code", "energy_above_hull_meV_per_atom": 49, "magnetic_order": "antiferromagnetic"}, "notes_on_the_results": {"notes": ["The remaining notes are on the crystal's structure and ground state.", "Another structure of this formula, one from Alexandria in space group Immm, lies 47 meV per atom below the crystal."]}, "run_times": {"this_property": ["Our DFT code, r²SCAN single point with Bader charges (8 atoms, 720 k-points, spin-polarised): 42 s on 4 vCPUs (AMD EPYC)."]}}